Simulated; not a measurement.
{"formula": "NiIrSe6", "space_group": "P-1", "property": "orbital make-up of the electronic states", "method": {"name": "r²SCAN, with Löwdin's projections of the states", "program": "our DFT code", "known_error": "In our tests on 61 crystals, our DFT code and VASP agreed within 0.05 eV on a centre and 1 point on a share nine times in ten, but another choice of orbitals often changes a share by 10 to 60% of itself, and typically moves a centre by 0.1 eV, or by 0.3 for an early metal's d and 0.7 for a metal's p."}, "notes": ["Our DFT code projects the states on free atoms' orbitals, made orthogonal by Löwdin's method, and our own script averages over energy, so counts and shares are approximate.", "A shell's centre is the mean energy of the middle 80% of its filled states, over all its element's atoms, and its marks are the means around their 10% and 90% points. Its count includes its share of the bonds, so a formally empty shell has one too.", "Energies are from the valence-band top, and states are counted down to −12 eV, or −17 for Se 4p. A shell may have gaps between its marks, so its centre is a mean and needn't be a level. Weight in a distant band can pull a mark far out, and the centre too.", "The shares of the highest filled and the lowest empty state are means over any states that are degenerate with them. Those within 0.3 eV can differ, since a flatter band nearby can outweigh that state.", "The rest of the states lies in shells that aren't named, such as most elements' outer s, or in no orbital, as between the atoms. Most metals' empty p shells aren't projected on, so their neighbours' counts and shares take in part of that weight.", "These states are calculated without spin–orbit coupling, which would split Ir 5d and Se 4p.", "The remaining notes are on the crystal's structure and ground state.", "r²SCAN can choose the wrong magnetic order, or give one to a crystal that really has none."], "caution": "The crystal's structure or ground state is in some doubt; see the notes after the results.", "structure": {"cell": {"a": 5.804, "b": 5.827, "c": 5.994, "alpha": 100.96, "beta": 111.43, "gamma": 91.23}, "sites": [["Ni", "1a", 0, 0, 0], ["Ir", "1e", 0.5, 0.5, 0], ["Se", "2i", 0.064, 0.3397, 0.8804], ["Se", "2i", 0.3201, 0.8608, 0.8783], ["Se", "2i", 0.4401, 0.3436, 0.5656]], "relaxed_in": "r²SCAN", "starting_structure": "a calculated one from the Alexandria database"}, "values": {"filled_shells": {"Ni 3d": {"electrons_per_atom": 8.8, "centre_eV": -1.51, "lower_mark_eV": -3.5, "upper_mark_eV": -0.6}, "Ir 5d": {"electrons_per_atom": 7.6, "centre_eV": -3.21, "lower_mark_eV": -5.6, "upper_mark_eV": -1.2}, "Se 4p": {"electrons_per_atom": 4.2, "centre_eV": -3.64, "lower_mark_eV": -6.7, "upper_mark_eV": -1.0}}, "shares_within_0.3_eV_of_the_valence_band_top_percent": {"Se 4p": 68, "Ir 5d": 15, "Ni 3d": 14, "the rest": 3}, "shares_within_0.3_eV_of_the_conduction_band_bottom_percent": {"Se 4p": 78, "Ir 5d": 13, "Ni 3d": 6, "the rest": 3}, "shares_of_the_highest_filled_state_percent": {"Se 4p": 71, "Ir 5d": 14, "Ni 3d": 12, "the rest": 2}, "shares_of_the_lowest_empty_state_percent": {"Se 4p": 71, "Ir 5d": 23, "Ni 3d": 2, "the rest": 5}}, "ground_state": {"method": "r²SCAN", "program": "our DFT code", "energy_above_hull_meV_per_atom": 65, "magnetic_order": "antiferromagnetic"}, "notes_on_the_results": {"notes": ["The remaining notes are on the crystal's structure and ground state.", "The ground state's band edges weren't searched for again with spin–orbit coupling, so its gap with that may be too wide.", "In r²SCAN, a gap as narrow as this crystal's is often half the real one, or less."]}, "run_times": {"this_property": ["Our DFT code, r²SCAN single point with density of states (16 atoms, 80 k-points, 504-point k-mesh for the density of states, spin-polarised): 2.5 min on 16 vCPUs (AMD EPYC)."]}}